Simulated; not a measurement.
{"formula": "Au2ZrAl", "space_group": "Fm-3m", "property": "orbital make-up of the electronic states", "method": {"name": "r²SCAN, with Löwdin's projections of the states", "program": "our DFT code", "known_error": "In our tests on 61 crystals, our DFT code and VASP agreed within 0.05 eV on a centre and 1 point on a share nine times in ten, but another choice of orbitals often changes a share by 10 to 60% of itself, and typically moves a centre by 0.1 eV, or by 0.3 for an early metal's d and 0.7 for a metal's p."}, "notes": ["Our DFT code projects the states on free atoms' orbitals, made orthogonal by Löwdin's method, and our own script averages over energy, so counts and shares are approximate.", "A shell's centre is the mean energy of the middle 80% of its filled states, over all its element's atoms, and its marks are the means around their 10% and 90% points. Its count includes its share of the bonds, so a formally empty shell has one too.", "Energies are from the Fermi level, and states are counted down to −12 eV, or −17 for Zr 4d and Al 3p. A shell may have gaps between its marks, so its centre is a mean and needn't be a level. Weight in a distant band can pull a mark far out, and the centre too.", "Densities of states are of both spins, and are converged to about 5%, except beside narrow peaks and in dips. Those at the Fermi level are averaged over about 0.1 eV, so beside a steep edge they take in its tail.", "The rest of the states lies in shells that aren't named, such as most elements' outer s, or in no orbital, as between the atoms. Most metals' empty p shells aren't projected on, so their neighbours' counts and shares take in part of that weight.", "These states are calculated without spin–orbit coupling, which would split Au 5d."], "values": {"filled_shells": {"Au 5d": {"electrons_per_atom": 9.5, "centre_eV": -5.7, "lower_mark_eV": -6.9, "upper_mark_eV": -4.1}, "Zr 4d": {"electrons_per_atom": 3.2, "centre_eV": -3.29, "lower_mark_eV": -7.0, "upper_mark_eV": -0.6}, "Al 3p": {"electrons_per_atom": 2.6, "centre_eV": -3.92, "lower_mark_eV": -7.4, "upper_mark_eV": -0.9}}, "states_at_the_fermi_level_per_eV_per_atom": 0.3, "mean_states_per_eV_per_atom_in_ranges_from_the_fermi_level": {"−1.5 to 0 eV": 0.37, "−0.3 to 0 eV": 0.25, "0 to 0.3 eV": 0.36, "0 to 1.5 eV": 0.74}, "shares_at_the_fermi_level_percent": {"Zr 4d": 51, "Al 3p": 20, "Au 5d": 11, "the rest": 18}, "states_at_the_fermi_level_per_eV_per_atom_of_its_element": {"Au 5d": 0.064, "Zr 4d": 0.61, "Al 3p": 0.23}}, "structure": {"cell": {"a": 6.61}, "sites": [["Au", "8c", 0.25, 0.25, 0.25], ["Zr", "4a", 0, 0, 0], ["Al", "4b", 0.5, 0.5, 0.5]], "relaxed_in": "r²SCAN", "starting_structure": "a calculated one from the Materials Cloud three-dimensional crystals database, as copied in the data set Massive Atomic Diversity"}, "ground_state": {"method": "r²SCAN", "program": "our DFT code", "energy_above_hull_meV_per_atom": 39, "magnetic_order": "none"}, "notes_on_the_results": {"notes": ["Within 1.5 eV of the Fermi level the density of states, per eV and atom and averaged over about 0.1 eV, is highest (1.31) at +1.10 eV. Within 1.5 eV of the Fermi level it is lowest (0.24) at −0.30 eV."]}, "run_times": {"this_property": ["Our DFT code, r²SCAN single point with density of states (4 atoms, 9×9×9 k-mesh, 17×17×17 k-mesh for the density of states): 9 s on 4 vCPUs (AMD EPYC)."]}}